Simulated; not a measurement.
{"series": "on amorphous InGaZnO₄ with 6.9 OH per nm²: InL₃ binds at O–H and loses L as HL", "what_changes": "the ligand L", "about": "These values are gathered from the members' own records, and the series may have further members that aren't given here. A pair of members is compared in the methods that have both. The methods disagree on it if two put it in opposite orders, each by more than any stated margin, and it's otherwise too close to tell if one is within that margin. Signs are counted likewise. A percentage is null where the mean size is within the margin. Agreement between methods doesn't show that they're right.", "quantities": [{"quantity": "the barrier from the lowest earlier minimum on the surface to the saddle, in eV", "methods_and_checks": ["Plane-wave PAW DFT on slabs in VASP 6.6.1, with no zero-point terms. A learned potential proposed the structures, r²SCAN+rVV10 converged them, and any other method is a single point on those. This sort of step missed our check against measurements. Against 4 measured apparent activation energies, of silanes with silica's OH and of water with Al–CH₃, with zero-point terms added, r²SCAN+rVV10 was off by 0.27 eV on average (31% of their mean size), and too low in 2. On the same structures the error was 0.26 eV (30%) in HSE06-D3(BJ), 0.28 eV (33%) in rev-vdW-DF2, 0.48 eV (56%) in RPBE. Of 5 differences over 0.3 eV between those cases, r²SCAN+rVV10 had the right sign in 3, and was off by 0.45 eV (55%) on average. One reference was measured in supercritical CO₂, and one is our slope through two measured rates. No barrier of a metal precursor, or on a nitride, was checked. As a rough test of energies, one molecule's ligand exchanges in r²SCAN+rVV10 released this share of a whole cycle's measured heat, which includes the film's condensation: 72% for Al₂O₃. These checks, and any counts of repeated searches, are from calculations in our DFT code, another code. On our DFT code's structures for 81 cases, VASP's barriers and energies differed from that code's by a mean 0.016 eV in r²SCAN+rVV10 (1.4% of their mean size), by 0.009 eV or less in HSE06-D3(BJ) and RPBE (under 1%), and by 0.031 eV in rev-vdW-DF2 (3%). In the 38 quickest of 64 cases that were repeated whole, r²SCAN+rVV10's values differed by a median 0.013 eV (1%). But three of those searches ended with another path or site, and had values up to fourfold, or 1.5 eV, apart. RPBE has no dispersion term, so can put a state that dispersion binds, as it does a large adsorbed molecule, far too high. The methods' agreement is therefore also counted without it."], "members": [{"member": "Cl (monomer)", "note": "Its own record lists a doubt. A deeper minimum, in which a bond had already parted, isn't counted. It lies at whichever site of one amorphous patch its own search chose, so a difference from another member can be that of their sites.", "r²SCAN+rVV10": 1.44, "HSE06-D3(BJ)": 1.37, "rev-vdW-DF2": 1.25, "RPBE": 1.06}, {"member": "Et", "note": "It lies at whichever site of one amorphous patch its own search chose, so a difference from another member can be that of their sites.", "r²SCAN+rVV10": 0.4, "HSE06-D3(BJ)": 0.48, "rev-vdW-DF2": 0.31, "RPBE": 0.32}, {"member": "NMe₂ (monomer)", "note": "Its own record lists a doubt. Its largest rise ends at a product far above its lowest. It lies at whichever site of one amorphous patch its own search chose, so a difference from another member can be that of their sites.", "r²SCAN+rVV10": 0.74, "HSE06-D3(BJ)": 0.68, "rev-vdW-DF2": 0.72, "RPBE": 0.48}], "agreement": {"margin": 0.03, "all methods but RPBE": {"on_each_member's_sign": {"agree": 3, "disagree": 0}, "on_each_pair's_order": {"agree": 3, "disagree": 0}}, "all methods": {"on_each_member's_sign": {"agree": 3, "disagree": 0}, "on_each_pair's_order": {"agree": 3, "disagree": 0}}, "HSE06-D3(BJ) against r²SCAN+rVV10": {"on_each_member's_sign": {"agree": 3, "disagree": 0}, "on_each_pair's_order": {"agree": 3, "disagree": 0}, "mean_difference": -0.0167, "mean_absolute_difference_as_percent_of_the_mean_size": 8.1, "mean_absolute_difference_in_changes_between_members_as_percent_of_their_mean_size": 14.4}, "rev-vdW-DF2 against r²SCAN+rVV10": {"on_each_member's_sign": {"agree": 3, "disagree": 0}, "on_each_pair's_order": {"agree": 3, "disagree": 0}, "mean_difference": -0.1, "mean_absolute_difference_as_percent_of_the_mean_size": 11.6, "mean_absolute_difference_in_changes_between_members_as_percent_of_their_mean_size": 16.3}, "RPBE against r²SCAN+rVV10": {"on_each_member's_sign": {"agree": 3, "disagree": 0}, "on_each_pair's_order": {"agree": 3, "disagree": 0}, "mean_difference": -0.24, "mean_absolute_difference_as_percent_of_the_mean_size": 27.9, "mean_absolute_difference_in_changes_between_members_as_percent_of_their_mean_size": 28.8}}}, {"quantity": "the largest rise on the whole way from the reactants to the products, any desorption included, in eV", "methods_and_checks": ["Plane-wave PAW DFT on slabs in VASP 6.6.1, with no zero-point terms. A learned potential proposed the structures, r²SCAN+rVV10 converged them, and any other method is a single point on those. This sort of step missed our check against measurements. Against 4 measured apparent activation energies, of silanes with silica's OH and of water with Al–CH₃, with zero-point terms added, r²SCAN+rVV10 was off by 0.27 eV on average (31% of their mean size), and too low in 2. On the same structures the error was 0.26 eV (30%) in HSE06-D3(BJ), 0.28 eV (33%) in rev-vdW-DF2, 0.48 eV (56%) in RPBE. Of 5 differences over 0.3 eV between those cases, r²SCAN+rVV10 had the right sign in 3, and was off by 0.45 eV (55%) on average. One reference was measured in supercritical CO₂, and one is our slope through two measured rates. No barrier of a metal precursor, or on a nitride, was checked. As a rough test of energies, one molecule's ligand exchanges in r²SCAN+rVV10 released this share of a whole cycle's measured heat, which includes the film's condensation: 72% for Al₂O₃. These checks, and any counts of repeated searches, are from calculations in our DFT code, another code. On our DFT code's structures for 81 cases, VASP's barriers and energies differed from that code's by a mean 0.016 eV in r²SCAN+rVV10 (1.4% of their mean size), by 0.009 eV or less in HSE06-D3(BJ) and RPBE (under 1%), and by 0.031 eV in rev-vdW-DF2 (3%). In the 38 quickest of 64 cases that were repeated whole, r²SCAN+rVV10's values differed by a median 0.013 eV (1%). But three of those searches ended with another path or site, and had values up to fourfold, or 1.5 eV, apart. RPBE has no dispersion term, so can put a state that dispersion binds, as it does a large adsorbed molecule, far too high. The methods' agreement is therefore also counted without it."], "members": [{"member": "Cl (monomer)", "note": "Its own record lists a doubt. A deeper minimum, in which a bond had already parted, isn't counted. It lies at whichever site of one amorphous patch its own search chose, so a difference from another member can be that of their sites.", "r²SCAN+rVV10": 1.82, "HSE06-D3(BJ)": 1.66, "rev-vdW-DF2": 1.52, "RPBE": 1.06}, {"member": "Et", "note": "It lies at whichever site of one amorphous patch its own search chose, so a difference from another member can be that of their sites.", "r²SCAN+rVV10": 0.4, "HSE06-D3(BJ)": 0.48, "rev-vdW-DF2": 0.31, "RPBE": 0.49}, {"member": "NMe₂ (monomer)", "note": "Its own record lists a doubt. Its largest rise ends at a product far above its lowest. It lies at whichever site of one amorphous patch its own search chose, so a difference from another member can be that of their sites.", "r²SCAN+rVV10": 1.4, "HSE06-D3(BJ)": 1.34, "rev-vdW-DF2": 1.29, "RPBE": 0.48}], "agreement": {"margin": 0.03, "all methods but RPBE": {"on_each_member's_sign": {"agree": 3, "disagree": 0}, "on_each_pair's_order": {"agree": 3, "disagree": 0}}, "all methods": {"on_each_member's_sign": {"agree": 3, "disagree": 0}, "on_each_pair's_order": {"agree": 2, "disagree": 0, "too_close_to_tell": 1}}, "HSE06-D3(BJ) against r²SCAN+rVV10": {"on_each_member's_sign": {"agree": 3, "disagree": 0}, "on_each_pair's_order": {"agree": 3, "disagree": 0}, "mean_difference": -0.0467, "mean_absolute_difference_as_percent_of_the_mean_size": 8.3, "mean_absolute_difference_in_changes_between_members_as_percent_of_their_mean_size": 16.9}, "rev-vdW-DF2 against r²SCAN+rVV10": {"on_each_member's_sign": {"agree": 3, "disagree": 0}, "on_each_pair's_order": {"agree": 3, "disagree": 0}, "mean_difference": -0.167, "mean_absolute_difference_as_percent_of_the_mean_size": 13.8, "mean_absolute_difference_in_changes_between_members_as_percent_of_their_mean_size": 14.8}, "RPBE against r²SCAN+rVV10": {"on_each_member's_sign": {"agree": 3, "disagree": 0}, "on_each_pair's_order": {"agree": 2, "disagree": 0, "too_close_to_tell": 1}, "mean_difference": -0.53, "mean_absolute_difference_as_percent_of_the_mean_size": 48.9, "mean_absolute_difference_in_changes_between_members_as_percent_of_their_mean_size": 71.1}}}, {"quantity": "the saddle's energy from the gas, in eV", "methods_and_checks": ["Plane-wave PAW DFT on slabs in VASP 6.6.1, with no zero-point terms. A learned potential proposed the structures, r²SCAN+rVV10 converged them, and any other method is a single point on those. This sort of step missed our check against measurements. Against 4 measured apparent activation energies, of silanes with silica's OH and of water with Al–CH₃, with zero-point terms added, r²SCAN+rVV10 was off by 0.27 eV on average (31% of their mean size), and too low in 2. On the same structures the error was 0.26 eV (30%) in HSE06-D3(BJ), 0.28 eV (33%) in rev-vdW-DF2, 0.48 eV (56%) in RPBE. Of 5 differences over 0.3 eV between those cases, r²SCAN+rVV10 had the right sign in 3, and was off by 0.45 eV (55%) on average. One reference was measured in supercritical CO₂, and one is our slope through two measured rates. No barrier of a metal precursor, or on a nitride, was checked. As a rough test of energies, one molecule's ligand exchanges in r²SCAN+rVV10 released this share of a whole cycle's measured heat, which includes the film's condensation: 72% for Al₂O₃. These checks, and any counts of repeated searches, are from calculations in our DFT code, another code. On our DFT code's structures for 81 cases, VASP's barriers and energies differed from that code's by a mean 0.016 eV in r²SCAN+rVV10 (1.4% of their mean size), by 0.009 eV or less in HSE06-D3(BJ) and RPBE (under 1%), and by 0.031 eV in rev-vdW-DF2 (3%). In the 38 quickest of 64 cases that were repeated whole, r²SCAN+rVV10's values differed by a median 0.013 eV (1%). But three of those searches ended with another path or site, and had values up to fourfold, or 1.5 eV, apart. RPBE has no dispersion term, so can put a state that dispersion binds, as it does a large adsorbed molecule, far too high. The methods' agreement is therefore also counted without it."], "members": [{"member": "Cl (monomer)", "note": "Its own record lists a doubt. A deeper minimum, in which a bond had already parted, isn't counted. It lies at whichever site of one amorphous patch its own search chose, so a difference from another member can be that of their sites.", "r²SCAN+rVV10": -1.0, "HSE06-D3(BJ)": -0.93, "rev-vdW-DF2": -0.73, "RPBE": 0.42}, {"member": "Et", "note": "It lies at whichever site of one amorphous patch its own search chose, so a difference from another member can be that of their sites.", "r²SCAN+rVV10": -1.17, "HSE06-D3(BJ)": -1.09, "rev-vdW-DF2": -0.97, "RPBE": 0.49}, {"member": "NMe₂ (monomer)", "note": "Its own record lists a doubt. Its largest rise ends at a product far above its lowest. It lies at whichever site of one amorphous patch its own search chose, so a difference from another member can be that of their sites.", "r²SCAN+rVV10": -2.74, "HSE06-D3(BJ)": -2.48, "rev-vdW-DF2": -2.2, "RPBE": 0.4}], "agreement": {"margin": 0.03, "all methods but RPBE": {"on_each_member's_sign": {"agree": 3, "disagree": 0}, "on_each_pair's_order": {"agree": 3, "disagree": 0}}, "all methods": {"on_each_member's_sign": {"agree": 0, "disagree": 3}, "on_each_pair's_order": {"agree": 1, "disagree": 1, "too_close_to_tell": 1}}, "HSE06-D3(BJ) against r²SCAN+rVV10": {"on_each_member's_sign": {"agree": 3, "disagree": 0}, "on_each_pair's_order": {"agree": 3, "disagree": 0}, "mean_difference": 0.137, "mean_absolute_difference_as_percent_of_the_mean_size": 8.4, "mean_absolute_difference_in_changes_between_members_as_percent_of_their_mean_size": 10.9}, "rev-vdW-DF2 against r²SCAN+rVV10": {"on_each_member's_sign": {"agree": 3, "disagree": 0}, "on_each_pair's_order": {"agree": 3, "disagree": 0}, "mean_difference": 0.337, "mean_absolute_difference_as_percent_of_the_mean_size": 20.6, "mean_absolute_difference_in_changes_between_members_as_percent_of_their_mean_size": 19.5}, "RPBE against r²SCAN+rVV10": {"on_each_member's_sign": {"agree": 0, "disagree": 3}, "on_each_pair's_order": {"agree": 1, "disagree": 1, "too_close_to_tell": 1}, "mean_difference": 2.07, "mean_absolute_difference_as_percent_of_the_mean_size": 126.7, "mean_absolute_difference_in_changes_between_members_as_percent_of_their_mean_size": 98.9}}}, {"quantity": "the adsorption energy, in eV", "methods_and_checks": ["Plane-wave PAW DFT on slabs in VASP 6.6.1, with no zero-point terms. A learned potential proposed the structures, r²SCAN+rVV10 converged them, and any other method is a single point on those. This sort of step missed our check against measurements. Against 4 measured apparent activation energies, of silanes with silica's OH and of water with Al–CH₃, with zero-point terms added, r²SCAN+rVV10 was off by 0.27 eV on average (31% of their mean size), and too low in 2. On the same structures the error was 0.26 eV (30%) in HSE06-D3(BJ), 0.28 eV (33%) in rev-vdW-DF2, 0.48 eV (56%) in RPBE. Of 5 differences over 0.3 eV between those cases, r²SCAN+rVV10 had the right sign in 3, and was off by 0.45 eV (55%) on average. One reference was measured in supercritical CO₂, and one is our slope through two measured rates. No barrier of a metal precursor, or on a nitride, was checked. As a rough test of energies, one molecule's ligand exchanges in r²SCAN+rVV10 released this share of a whole cycle's measured heat, which includes the film's condensation: 72% for Al₂O₃. These checks, and any counts of repeated searches, are from calculations in our DFT code, another code. On our DFT code's structures for 81 cases, VASP's barriers and energies differed from that code's by a mean 0.016 eV in r²SCAN+rVV10 (1.4% of their mean size), by 0.009 eV or less in HSE06-D3(BJ) and RPBE (under 1%), and by 0.031 eV in rev-vdW-DF2 (3%). In the 38 quickest of 64 cases that were repeated whole, r²SCAN+rVV10's values differed by a median 0.013 eV (1%). But three of those searches ended with another path or site, and had values up to fourfold, or 1.5 eV, apart. RPBE has no dispersion term, so can put a state that dispersion binds, as it does a large adsorbed molecule, far too high. The methods' agreement is therefore also counted without it."], "members": [{"member": "Cl (monomer)", "note": "Its own record lists a doubt. A deeper minimum, in which a bond had already parted, isn't counted. It lies at whichever site of one amorphous patch its own search chose, so a difference from another member can be that of their sites.", "r²SCAN+rVV10": -2.44, "HSE06-D3(BJ)": -2.31, "rev-vdW-DF2": -1.98, "RPBE": -0.64}, {"member": "Et", "note": "It lies at whichever site of one amorphous patch its own search chose, so a difference from another member can be that of their sites.", "r²SCAN+rVV10": -1.57, "HSE06-D3(BJ)": -1.57, "rev-vdW-DF2": -1.27, "RPBE": 0.17}, {"member": "NMe₂ (monomer)", "note": "Its own record lists a doubt. Its largest rise ends at a product far above its lowest. It lies at whichever site of one amorphous patch its own search chose, so a difference from another member can be that of their sites.", "r²SCAN+rVV10": -3.48, "HSE06-D3(BJ)": -3.16, "rev-vdW-DF2": -2.92, "RPBE": -0.08}], "agreement": {"margin": 0.03, "all methods but RPBE": {"on_each_member's_sign": {"agree": 3, "disagree": 0}, "on_each_pair's_order": {"agree": 3, "disagree": 0}}, "all methods": {"on_each_member's_sign": {"agree": 2, "disagree": 1}, "on_each_pair's_order": {"agree": 2, "disagree": 1}}, "HSE06-D3(BJ) against r²SCAN+rVV10": {"on_each_member's_sign": {"agree": 3, "disagree": 0}, "on_each_pair's_order": {"agree": 3, "disagree": 0}, "mean_difference": 0.15, "mean_absolute_difference_as_percent_of_the_mean_size": 6.0, "mean_absolute_difference_in_changes_between_members_as_percent_of_their_mean_size": 16.8}, "rev-vdW-DF2 against r²SCAN+rVV10": {"on_each_member's_sign": {"agree": 3, "disagree": 0}, "on_each_pair's_order": {"agree": 3, "disagree": 0}, "mean_difference": 0.44, "mean_absolute_difference_as_percent_of_the_mean_size": 17.6, "mean_absolute_difference_in_changes_between_members_as_percent_of_their_mean_size": 13.6}, "RPBE against r²SCAN+rVV10": {"on_each_member's_sign": {"agree": 2, "disagree": 1}, "on_each_pair's_order": {"agree": 2, "disagree": 1}, "mean_difference": 2.31, "mean_absolute_difference_as_percent_of_the_mean_size": 92.7, "mean_absolute_difference_in_changes_between_members_as_percent_of_their_mean_size": 86.9}}}, {"quantity": "the reaction energy, in eV", "methods_and_checks": ["Plane-wave PAW DFT on slabs in VASP 6.6.1, with no zero-point terms. A learned potential proposed the structures, r²SCAN+rVV10 converged them, and any other method is a single point on those. This sort of step missed our check against measurements. Against 4 measured apparent activation energies, of silanes with silica's OH and of water with Al–CH₃, with zero-point terms added, r²SCAN+rVV10 was off by 0.27 eV on average (31% of their mean size), and too low in 2. On the same structures the error was 0.26 eV (30%) in HSE06-D3(BJ), 0.28 eV (33%) in rev-vdW-DF2, 0.48 eV (56%) in RPBE. Of 5 differences over 0.3 eV between those cases, r²SCAN+rVV10 had the right sign in 3, and was off by 0.45 eV (55%) on average. One reference was measured in supercritical CO₂, and one is our slope through two measured rates. No barrier of a metal precursor, or on a nitride, was checked. As a rough test of energies, one molecule's ligand exchanges in r²SCAN+rVV10 released this share of a whole cycle's measured heat, which includes the film's condensation: 72% for Al₂O₃. These checks, and any counts of repeated searches, are from calculations in our DFT code, another code. On our DFT code's structures for 81 cases, VASP's barriers and energies differed from that code's by a mean 0.016 eV in r²SCAN+rVV10 (1.4% of their mean size), by 0.009 eV or less in HSE06-D3(BJ) and RPBE (under 1%), and by 0.031 eV in rev-vdW-DF2 (3%). In the 38 quickest of 64 cases that were repeated whole, r²SCAN+rVV10's values differed by a median 0.013 eV (1%). But three of those searches ended with another path or site, and had values up to fourfold, or 1.5 eV, apart. RPBE has no dispersion term, so can put a state that dispersion binds, as it does a large adsorbed molecule, far too high. The methods' agreement is therefore also counted without it."], "members": [{"member": "Cl (monomer)", "note": "Its own record lists a doubt. A deeper minimum, in which a bond had already parted, isn't counted. It lies at whichever site of one amorphous patch its own search chose, so a difference from another member can be that of their sites.", "r²SCAN+rVV10": -0.9, "HSE06-D3(BJ)": -0.98, "rev-vdW-DF2": -0.79, "RPBE": -0.13}, {"member": "Et", "note": "It lies at whichever site of one amorphous patch its own search chose, so a difference from another member can be that of their sites.", "r²SCAN+rVV10": -2.51, "HSE06-D3(BJ)": -2.44, "rev-vdW-DF2": -2.3, "RPBE": -1.39}, {"member": "NMe₂ (monomer)", "note": "Its own record lists a doubt. Its largest rise ends at a product far above its lowest. It lies at whichever site of one amorphous patch its own search chose, so a difference from another member can be that of their sites.", "r²SCAN+rVV10": -2.69, "HSE06-D3(BJ)": -2.55, "rev-vdW-DF2": -2.31, "RPBE": -0.77}], "agreement": {"margin": 0.03, "all methods but RPBE": {"on_each_member's_sign": {"agree": 3, "disagree": 0}, "on_each_pair's_order": {"agree": 2, "disagree": 0, "too_close_to_tell": 1}}, "all methods": {"on_each_member's_sign": {"agree": 3, "disagree": 0}, "on_each_pair's_order": {"agree": 2, "disagree": 1}}, "HSE06-D3(BJ) against r²SCAN+rVV10": {"on_each_member's_sign": {"agree": 3, "disagree": 0}, "on_each_pair's_order": {"agree": 3, "disagree": 0}, "mean_difference": 0.0433, "mean_absolute_difference_as_percent_of_the_mean_size": 4.8, "mean_absolute_difference_in_changes_between_members_as_percent_of_their_mean_size": 12.3}, "rev-vdW-DF2 against r²SCAN+rVV10": {"on_each_member's_sign": {"agree": 3, "disagree": 0}, "on_each_pair's_order": {"agree": 2, "disagree": 0, "too_close_to_tell": 1}, "mean_difference": 0.233, "mean_absolute_difference_as_percent_of_the_mean_size": 11.5, "mean_absolute_difference_in_changes_between_members_as_percent_of_their_mean_size": 15.1}, "RPBE against r²SCAN+rVV10": {"on_each_member's_sign": {"agree": 3, "disagree": 0}, "on_each_pair's_order": {"agree": 2, "disagree": 1}, "mean_difference": 1.27, "mean_absolute_difference_as_percent_of_the_mean_size": 62.5, "mean_absolute_difference_in_changes_between_members_as_percent_of_their_mean_size": 64.2}}}]}